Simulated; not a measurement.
{"formula": "CuP2O6", "space_group": "C2/c", "property": "electric field gradients and quadrupole couplings", "method": {"name": "r²SCAN+U (U = 3 eV on Cu)", "program": "dft", "known_error": "In our tests on 74 crystals, none a known magnet or with a U, 83 quadrupole couplings lay typically 10% from the measured ones, but small ones can be far off, and in four salts with nearly degenerate d orbitals Fe's Mössbauer splittings were mostly 1.6 to 3 times too large."}, "notes": ["The gradients are for atoms at rest. Vzz is the tensor's principal value of largest size. A coupling is the size of eQVzz/h, for the isotope's tabulated quadrupole moment Q (Stone, IAEA, INDC(NDS)-0833, 2021). A site's number counts its element's sites in the structure's order.", "The gradients are those of the magnetic state, whose order, uneven filling of the orbitals or slight distortion can give a site a gradient or an asymmetry that the structure's symmetry forbids. Where it makes a site's atoms differ, the largest is given. An NQR line leaves out the hyperfine field of that order, which would split it.", "The remaining notes are on the crystal's structure and ground state.", "A crystal with this formula and space group has been made, but this one began from another, predicted structure, and needn't have the same arrangement of atoms.", "In our tests on ten oxides and oxychlorides of divalent Cu, the gap in r²SCAN with a U missed measured ones by 0.4 eV on average, and was from 1.0 too narrow to 0.4 too wide.", "r²SCAN+U can choose the wrong magnetic order, or give one to a crystal that really has none."], "caution": "The crystal's structure or ground state is in some doubt; see the notes after the results.", "values": {"sites": {"Cu": {"Vzz_1e21_V_per_m2": 26.9, "asymmetry": 0.06, "Vzz_axis": "towards a neighbouring O", "isotope": "63Cu", "quadrupole_coupling_size_MHz": 143, "highest_NQR_line_MHz": 71.5}, "P": {"Vzz_1e21_V_per_m2": -7.44, "asymmetry": 0.34}, "O1": {"Vzz_1e21_V_per_m2": 9.45, "asymmetry": 0.66, "isotope": "17O", "quadrupole_coupling_size_MHz": 5.85, "highest_NQR_line_MHz": 1.64}, "O2": {"Vzz_1e21_V_per_m2": 9.54, "asymmetry": 0.15, "isotope": "17O", "quadrupole_coupling_size_MHz": 5.91, "highest_NQR_line_MHz": 1.76}, "O3": {"Vzz_1e21_V_per_m2": 14.5, "asymmetry": 0.31, "isotope": "17O", "quadrupole_coupling_size_MHz": 8.99, "highest_NQR_line_MHz": 2.65}}}, "structure": {"cell": {"a": 9.913, "b": 8.856, "c": 4.957, "beta": 110.64}, "sites": [["Cu", "4e", 0, 0.1107, 0.25], ["P", "8f", 0.2143, 0.407, 0.2423], ["O", "8f", 0.1231, 0.08, 0.6462], ["O", "8f", 0.1483, 0.2556, 0.1827], ["O", "8f", 0.1527, 0.4928, 0.4584]], "relaxed_in": "r²SCAN+U (U = 3 eV on Cu)", "starting_structure": "a calculated one from the Materials Project"}, "ground_state": {"method": "r²SCAN+U", "program": "dft", "energy_above_hull_meV_per_atom": 10, "magnetic_order": "antiferromagnetic"}, "notes_on_the_results": {"notes": ["By Löwdin's projections, Cu's d orbitals hold 9.17 electrons, and dxy + dx²−y² − (dxz + dyz)/2 − dz² is +0.78, with z along the axis of Vzz. These counts move charge from anions to cations, so they compare only between sites with like neighbours, and to about 0.03 electron. A positive imbalance makes Vzz more positive, but uneven p orbitals, which aren't counted, often outweigh it.", "The remaining notes are on the crystal's structure and ground state.", "The crystal lies 10 meV per atom above another structure of this formula, a measured one (COD 1007060) in space group C2/c too but with its atoms arranged differently.", "The electrons with a U may settle in several states, and this is the lowest that a search found in this cell."]}, "run_times": {"this_property": ["r²SCAN+U single point with electric field gradients (18 atoms, 196 k-points, spin-polarised): 40 s on 16 vCPUs (AMD EPYC).", "r²SCAN+U single point (18 atoms, 196 k-points, spin-polarised): 45 s on 16 vCPUs (AMD EPYC).", "Together these used 23 vCPU-minutes."]}}